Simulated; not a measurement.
{"formula": "Na2Cu(SO4)2·2H2O", "space_group": "P2_1/c", "property": "surface energy and band edges", "of": {"face": "(0 1 0)", "termination": "H, with O at 0.08 Å beneath it as cut"}, "method": {"name": "r²SCAN on a slab, with HSE06 for the band edges that are marked so", "program": "dft", "known_error": "Magnets with a gap are untested, and on ten faces of other crystals ionisation energies were on average 0.8 eV too low in r²SCAN and 0.4 eV off in HSE06, and up to 1.7 and 1.1 too low."}, "notes": ["The slab was started in the crystal's magnetic order, and no other was tried at the face.", "The moments are sizes, for each element's outermost atoms, however deep those lie. Each is within a sphere whose radius is about 0.4 of its atom's shortest bond, so a change in that bond at the face changes the value by that alone.", "The slab's atoms weren't shaken in DFT, so any distortion that orders the orbitals at the face may have been missed. In our tests with a U on six faces whose ions have a choice of orbitals, shaking lowered two surface energies, by 12 and 23%.", "The slab is bare and stoichiometric. A learned potential (PET-OMat) chose its cut and starting positions, from which r²SCAN relaxed it, with its middle held. A reconstruction may have been missed.", "The remaining notes are on the crystal's structure and ground state.", "r²SCAN can choose the wrong magnetic order, or give one to a crystal that really has none."], "caution": "The crystal's structure or ground state is in some doubt; see the notes after the results.", "structure": {"cell": {"a": 5.769, "b": 12.597, "c": 5.546, "beta": 109.02}, "sites": [["Na", "4e", 0.4288, 0.124, 0.7918], ["Cu", "2a", 0, 0, 0], ["H", "4e", 0.0688, 0.2006, 0.018], ["H", "4e", 0.2934, 0.1451, 0.2182], ["S", "4e", 0.2405, 0.6183, 0.0423], ["O", "4e", 0.0034, 0.6725, 0.9833], ["O", "4e", 0.1694, 0.1351, 0.049], ["O", "4e", 0.2355, 0.5422, 0.8304], ["O", "4e", 0.2973, 0.5578, 0.2825], ["O", "4e", 0.4417, 0.6941, 0.0574]], "relaxed_in": "r²SCAN", "starting_structure": "a measured one from the Crystallography Open Database", "slab": {"atoms": 76, "thickness_A": 25.2, "surface_cell": {"a": 5.55, "b": 5.77, "gamma": 109.0}}}, "values": {"surface_energy_J_per_m2": 0.28, "ionisation_energy_eV": 6.58, "electron_affinity_eV": 4.91, "ionisation_energy_hse06_eV": 7.93, "electron_affinity_hse06_eV": 3.69, "gap_at_face_eV": 1.68, "tensile_surface_stress_averaged_over_directions_N_per_m": 0.4, "outer_atoms_move_out_from_slab_middle_A": {"H": -0.02}, "moment_within_spheres_of_topmost_atoms_μB": {"Cu": 0.73}, "their_moment_within_spheres_in_the_crystal_μB": {"Cu": 0.73}}, "ground_state": {"method": "r²SCAN", "program": "dft", "energy_above_hull_meV_per_atom": 0, "magnetic_order": "ferromagnetic", "kind_of_order_is_decided_in_this_method": false}, "notes_on_the_results": {"notes": ["The cut breaks 6.6 Na–O (2.47 Å) bonds per nm², besides 6.6 H···O (1.65 Å) hydrogen bonds, for the two new faces together.", "The remaining notes are on the crystal's structure and ground state.", "The magnetic order is undecided, since the lowest states are too close to rank with confidence.", "Without a U, the gap in r²SCAN of a compound with moments on an open d shell can be several times too narrow."]}, "run_times": {"this_property": ["The learned potential PET-OMat, first guess at the structure, which DFT may not use (38 atoms): 12 s on 4 vCPUs (Intel Xeon).", "The learned potential PET-OMat, screening and relaxations of candidate slabs, 4 runs: from 4.4 min (at most 96 atoms, 1 face) to 16 min (at most 200 atoms, 11 faces) on 16 vCPUs (AMD EPYC), summing to 30 min.", "r²SCAN relaxation in a fixed cell, 6 runs (spin-polarised, cell with vacuum): from 3.3 min (38 atoms, 9 k-points, 8 steps) to 46 min (114 atoms, 8 k-points, 9 steps) on 16 vCPUs, summing to 2.4 h.", "r²SCAN single point, 12 runs (spin-polarised): from 36 s (38 atoms, 40 k-points) to 9.8 min (114 atoms, 15 k-points, cell with vacuum) on 16 vCPUs, summing to 38 min.", "r²SCAN single point with band energies, 4 runs (spin-polarised): from 24 s (38 atoms, 20 k-points, bands at 1 k-point) to 25 min (114 atoms, 15 k-points, bands at 18 k-points, cell with vacuum) on 16 vCPUs, summing to 45 min.", "HSE06 single point with band energies (38 atoms, 20 k-points, bands at 1 k-point, spin-polarised): 5.9 min on 16 vCPUs (Intel Xeon).", "HSE06 single point, 2 runs (spin-polarised, cell with vacuum): 19 min (38 atoms, 9 k-points) and 35 min (76 atoms, 3 k-points) on 16 vCPUs.", "HSE06 single point, unfinished (76 atoms, 6 k-points, spin-polarised, cell with vacuum): 6.7 h on 16 vCPUs (Intel Xeon).", "Together these used 192 vCPU-hours.", "These runs were for 3 cuts of its faces together."]}}